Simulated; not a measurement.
{"material": "amorphous Ti₀.₈Hf₀.₂O₂ on monolayer MoS₂", "family": "amorphous insulators on monolayer channels", "design": {"channel": "MoS2", "host": "Ti", "guest": "Hf", "share": 0.2, "nitrogen": 0}, "what": "one periodic stack of amorphous Ti₀.₈Hf₀.₂O₂ and monolayer MoS₂, with two interfaces", "formula": "Hf8Mo12Ti32H8O84S24", "method": "A stack is periodic, with one perfect trigonal prismatic sheet of 12 formula units between the two faces of a film of the insulator. The film was melted and quenched alone by the learned potential PET-MAD, with every mass set to 25 u, and four hydrogens on each face, which extra anions balance (two H₂O in an oxide). Restraints kept it within 21 Å, the anions apart, and each hydrogen on an anion near its face. That potential, with D3's dispersion, laid the sheet on the film and set the stack's height. Then r²SCAN+rVV10 relaxed its atoms for up to about eight steps at Γ, and r²SCAN at one other k-point lined up the sheet and the film's middle by the potentials at their atoms. The insulator's edges are medians over 6 cells of the glass alone, which PET-MAD quenched and r²SCAN relaxed. They are from PBE0 with 1/ε∞ of exact exchange, in one snapshot of PET-MAD's zero-point and 300 K vibrations. The sheet is cut from the 2H crystal, as r²SCAN+rVV10 relaxes that. Its edges are the free sheet's in HSE06, each moved as spin–orbit coupling moves r²SCAN's. The code is our DFT code, but for the crystal, the spin–orbit shifts and the glass's ε∞, which are VASP's.", "check_against_measurements": {"summary": "This method failed its check, against 20 barriers for holes by photoemission on MoS₂ and WS₂ of one or more layers. A change of insulator was 1.31 eV off (root mean square), where 0.5 was allowed and predicting no change gives 1.28. The values were 1.0 eV off, and the worst, one each of TiO₂ and ZnO, 2.5 eV. Three changes of channel on silica were 0.95 eV off, against 0.57. Six conduction edges by internal photoemission were from 0.4 eV too low to 1.4 eV too high. These figures are from before hydrogen was tethered to the anions in the melt. The channel's gap, which the barrier for electrons subtracts, is unchecked, as are the density, the permittivity and the bonds.", "properties": {}}, "caveats": ["The barriers rest on the dipoles of the film's faces, which the potential and the assumed amount of hydrogen set, and the standard errors leave that out. The potential feels no long-range field, and nothing keeps a film unpolarised. So a stack's barriers are for the film's middle, between faces whose own can differ by 2 eV. An insulator that is grown on a sheet may meet it quite differently, and its screening of the sheet's gap isn't included.", "A stack has a gap if r²SCAN gives it over 0.3 eV at its one k-point. The others are averaged in, and the mean is unsound if they are the majority.", "By our own rule, a cell is partly crystallised if its cations' strongest Bragg peak is over half a perfect crystal's. Glassy ones have 0.15 to 0.4 of it, and some lie between.", "The hybrid's gaps of these glasses can miss those of real films by about 2 eV either way. Silica's is 9.9 eV against a measured 8.9 (Afanas'ev and Stesmans, 2000).", "The quick quench leaves defects in some films, such as molecules of water, or silicon with under four anions."], "against_photoemission": "This very pair wasn't compared. In the check's TiO₂ on monolayer MoS₂, the barrier for holes is within 0.1 eV of one group's measured value. In the check's TiO₂ on multilayer MoS₂, the barrier for holes is 2.49 eV above one group's measured value. Those two groups' measurements conflict by about 2.5 eV, once the calculated change with thickness is allowed for. This design may miss by another amount.", "this_stack": {"electron_barrier_ev": 0.412, "hole_barrier_ev": 2.306, "r2scan_gap_at_one_k_point_ev": 1.372}, "mean_of_all_stacks": {"electron_barrier_ev": 0.654, "hole_barrier_ev": 2.063, "percent_with_a_gap": 100.0}, "partly_crystallised": false, "strongest_bragg_peak_of_the_cations": 0.28, "closest_pair_across_without_hydrogen": {"atoms": "S–O", "angstrom": 3.09}, "hydrogens_on_no_anion": 0, "oxygens_with_two_or_more_hydrogens": 1, "quench_ps": 14.4, "structure_from_learned_potential": {"lattice_angstrom": [[11.0, 0.0, 0.0], [-5.5, 9.526, 0.0], [0.0, 0.0, 24.575]], "sites_fractional": [["Mo", 0.178, 0.6729, 0.0594], ["S", 0.8447, 0.3405, 0.9965], ["S", 0.8449, 0.3391, 0.123], ["Mo", 0.345, 0.0064, 0.0592], ["S", 0.0102, 0.6718, 0.9967], ["S", 0.0122, 0.6739, 0.1232], ["Mo", 0.1783, 0.1738, 0.0592], ["S", 0.8441, 0.839, 0.9964], ["S", 0.8449, 0.8408, 0.1228], ["Mo", 0.3447, 0.5073, 0.059], ["S", 0.0115, 0.1738, 0.9961], ["S", 0.011, 0.1739, 0.1222], ["Mo", 0.5116, 0.84, 0.0595], ["S", 0.1778, 0.5069, 0.9959], ["S", 0.1782, 0.5066, 0.1225], ["Mo", 0.5114, 0.34, 0.0596], ["S", 0.1777, 0.006, 0.9961], ["S", 0.1782, 0.0068, 0.1224], ["Mo", 0.6775, 0.6738, 0.0601], ["S", 0.3452, 0.3405, 0.996], ["S", 0.3454, 0.3417, 0.1221], ["Mo", 0.8439, 0.0065, 0.0591], ["S", 0.512, 0.674, 0.9962], ["S", 0.5104, 0.6734, 0.1228], ["Mo", 0.6783, 0.1734, 0.0594], ["S", 0.3457, 0.84, 0.9963], ["S", 0.345, 0.8404, 0.1227], ["Mo", 0.8456, 0.5062, 0.0604], ["S", 0.5118, 0.1736, 0.9961], ["S", 0.5114, 0.1732, 0.1227], ["Mo", 0.011, 0.839, 0.0594], ["S", 0.6803, 0.5081, 0.998], ["S", 0.6777, 0.5069, 0.1232], ["Mo", 0.0113, 0.3406, 0.0593], ["S", 0.6772, 0.0066, 0.996], ["S", 0.678, 0.007, 0.1226], ["Hf", 0.6118, 0.5555, 0.5787], ["O", 0.5408, 0.8792, 0.4919], ["O", 0.5696, 0.2252, 0.6952], ["O", 0.0187, 0.1451, 0.689], ["Hf", 0.4186, 0.7654, 0.778], ["O", 0.322, 0.8122, 0.4285], ["Ti", 0.7637, 0.8719, 0.6994], ["O", 0.3027, 0.1276, 0.52], ["O", 0.4284, 0.1007, 0.612], ["Ti", 0.1098, 0.5064, 0.5792], ["O", 0.7344, 0.5753, 0.3673], ["Ti", 0.266, 0.9044, 0.7106], ["O", 0.6976, 0.1995, 0.6007], ["O", 0.4658, 0.3675, 0.2955], ["O", 0.3041, 0.6655, 0.5804], ["Ti", 0.4187, 0.7451, 0.6499], ["O", 0.8569, 0.3543, 0.7218], ["O", 0.7762, 0.1248, 0.5118], ["O", 0.8829, 0.6446, 0.8462], ["O", 0.428, 0.3664, 0.5809], ["Hf", 0.8925, 0.5699, 0.5243], ["Ti", 0.2595, 0.4464, 0.4298], ["O", 0.1729, 0.7836, 0.8888], ["O", 0.5848, 0.4408, 0.8778], ["O", 0.2623, 0.0721, 0.7122], ["O", 0.3692, 0.8911, 0.3072], ["O", 0.201, 0.1925, 0.2298], ["O", 0.7891, 0.404, 0.4644], ["O", 0.9801, 0.7436, 0.4756], ["Ti", 0.7137, 0.2657, 0.5334], ["Hf", 0.9158, 0.7573, 0.3932], ["Ti", 0.2726, 0.9881, 0.5715], ["O", 0.7468, 0.0959, 0.6905], ["O", 0.4105, 0.5595, 0.768], ["O", 0.5515, 0.3432, 0.4031], ["O", 0.7706, 0.9135, 0.6289], ["O", 0.0387, 0.9895, 0.43], ["O", 0.2733, 0.0877, 0.3165], ["O", 0.3275, 0.8961, 0.5245], ["O", 0.2094, 0.8645, 0.635], ["O", 0.8264, 0.6736, 0.5798], ["O", 0.5971, 0.9203, 0.8085], ["O", 0.8313, 0.0732, 0.3908], ["Ti", 0.4662, 0.9835, 0.4578], ["O", 0.2919, 0.8495, 0.7822], ["Ti", 0.5422, 0.5065, 0.3443], ["O", 0.8487, 0.9405, 0.5404], ["O", 0.6559, 0.9582, 0.3038], ["Ti", 0.9333, 0.2479, 0.6785], ["O", 0.1167, 0.2114, 0.3428], ["Ti", 0.5328, 0.5746, 0.705], ["O", 0.933, 0.3897, 0.5383], ["O", 0.6642, 0.4706, 0.7656], ["O", 0.2125, 0.1583, 0.6138], ["Hf", 0.4087, 0.2503, 0.654], ["O", 0.3649, 0.443, 0.3762], ["O", 0.0949, 0.3865, 0.7322], ["O", 0.8636, 0.9653, 0.764], ["O", 0.0553, 0.5638, 0.7893], ["Ti", 0.7495, 0.9114, 0.8257], ["Ti", 0.7546, 0.4178, 0.3939], ["O", 0.3825, 0.6025, 0.4715], ["O", 0.17, 0.3862, 0.5472], ["O", 0.0421, 0.6356, 0.5807], ["O", 0.4421, 0.9243, 0.6946], ["O", 0.1414, 0.6077, 0.4864], ["Ti", 0.5934, 0.0845, 0.6568], ["Ti", 0.0386, 0.5363, 0.7192], ["O", 0.063, 0.2867, 0.4464], ["Ti", 0.0828, 0.0446, 0.7467], ["O", 0.7267, 0.6935, 0.7056], ["Ti", 0.7113, 0.1042, 0.3526], ["O", 0.2596, 0.4432, 0.2747], ["Ti", 0.015, 0.1329, 0.4008], ["O", 0.347, 0.0646, 0.4217], ["O", 0.0831, 0.7428, 0.7175], ["O", 0.1734, 0.21, 0.7853], ["O", 0.1211, 0.8145, 0.3692], ["O", 0.1855, 0.5377, 0.3839], ["O", 0.5593, 0.0389, 0.3939], ["O", 0.5989, 0.5383, 0.4929], ["O", 0.5448, 0.9149, 0.6067], ["O", 0.2777, 0.662, 0.6984], ["O", 0.4865, 0.6116, 0.6368], ["Hf", 0.0831, 0.7492, 0.8182], ["O", 0.9476, 0.5758, 0.3923], ["Ti", 0.3272, 0.7233, 0.5071], ["O", 0.6785, 0.7242, 0.8325], ["Ti", 0.1374, 0.6558, 0.4112], ["Ti", 0.2595, 0.2693, 0.5433], ["Ti", 0.6787, 0.8095, 0.33], ["O", 0.0477, 0.4404, 0.644], ["O", 0.8591, 0.8539, 0.3378], ["O", 0.3217, 0.3249, 0.469], ["Ti", 0.9681, 0.9087, 0.499], ["O", 0.5598, 0.7788, 0.7113], ["Ti", 0.2709, 0.2465, 0.2972], ["O", 0.0669, 0.1282, 0.5256], ["Ti", 0.6009, 0.6899, 0.4682], ["Hf", 0.9935, 0.0395, 0.611], ["O", 0.0729, 0.9213, 0.7942], ["Ti", 0.7207, 0.4113, 0.7074], ["Ti", 0.2957, 0.962, 0.354], ["O", 0.9756, 0.9058, 0.6761], ["O", 0.3491, 0.6837, 0.851], ["O", 0.0615, 0.908, 0.5677], ["O", 0.3542, 0.3721, 0.7], ["Ti", 0.9681, 0.233, 0.524], ["O", 0.5464, 0.168, 0.492], ["Ti", 0.6736, 0.9234, 0.5552], ["O", 0.7952, 0.7956, 0.4554], ["O", 0.5861, 0.6473, 0.2921], ["O", 0.9404, 0.1929, 0.6009], ["O", 0.7643, 0.2916, 0.3482], ["Hf", 0.992, 0.7458, 0.6394], ["O", 0.5842, 0.7097, 0.3912], ["O", 0.8451, 0.0183, 0.8839], ["O", 0.6035, 0.7316, 0.5461], ["Ti", 0.4279, 0.2321, 0.456], ["O", 0.8824, 0.5548, 0.6755], ["O", 0.7009, 0.4196, 0.5573], ["O", 0.5979, 0.4559, 0.6588], ["Ti", 0.2466, 0.3818, 0.754], ["Ti", 0.7049, 0.5721, 0.8308], ["H", 0.3529, 0.5194, 0.266], ["H", 0.4626, 0.9039, 0.302], ["H", 0.2309, 0.476, 0.3063], ["H", 0.1686, 0.248, 0.2111], ["H", 0.2513, 0.7664, 0.8897], ["H", 0.5995, 0.4251, 0.9151], ["H", 0.9388, 0.042, 0.8941], ["H", 0.3892, 0.635, 0.8694]]}, "structure_after_r2scan": {"lattice_angstrom": [[11.0, 0.0, 0.0], [-5.5, 9.526, 0.0], [0.0, 0.0, 24.575]], "sites_fractional": [["Mo", 0.1975, 0.7042, 0.0687], ["S", 0.8641, 0.371, 0.0055], ["S", 0.8648, 0.3703, 0.1328], ["Mo", 0.3642, 0.0371, 0.0687], ["S", 0.03, 0.7033, 0.0056], ["S", 0.0317, 0.7045, 0.1328], ["Mo", 0.1981, 0.2038, 0.0689], ["S", 0.8642, 0.8704, 0.0055], ["S", 0.8642, 0.8706, 0.1326], ["Mo", 0.3644, 0.5374, 0.0686], ["S", 0.0309, 0.2037, 0.0054], ["S", 0.031, 0.2044, 0.1321], ["Mo", 0.5308, 0.8707, 0.0689], ["S", 0.1975, 0.5376, 0.005], ["S", 0.1979, 0.5377, 0.1322], ["Mo", 0.5307, 0.3705, 0.0692], ["S", 0.1974, 0.0369, 0.0051], ["S", 0.198, 0.0369, 0.1322], ["Mo", 0.6974, 0.7041, 0.0691], ["S", 0.3646, 0.3705, 0.0052], ["S", 0.3644, 0.3714, 0.1324], ["Mo", 0.8638, 0.037, 0.069], ["S", 0.5312, 0.7042, 0.0051], ["S", 0.5304, 0.7038, 0.1325], ["Mo", 0.6977, 0.2039, 0.0692], ["S", 0.3643, 0.8706, 0.0051], ["S", 0.3641, 0.8707, 0.1323], ["Mo", 0.8648, 0.5373, 0.0696], ["S", 0.5314, 0.2043, 0.0055], ["S", 0.5304, 0.2035, 0.1326], ["Mo", 0.031, 0.8704, 0.069], ["S", 0.6985, 0.5373, 0.0063], ["S", 0.6974, 0.5374, 0.1329], ["Mo", 0.031, 0.371, 0.0687], ["S", 0.6974, 0.0376, 0.0054], ["S", 0.6972, 0.0369, 0.1326], ["Hf", 0.606, 0.5469, 0.5758], ["O", 0.5379, 0.8692, 0.487], ["O", 0.5631, 0.2149, 0.6931], ["O", 0.0068, 0.1304, 0.6872], ["Hf", 0.4177, 0.756, 0.7754], ["O", 0.318, 0.7951, 0.4252], ["Ti", 0.7583, 0.8691, 0.698], ["O", 0.2976, 0.1186, 0.5198], ["O", 0.4237, 0.0916, 0.6085], ["Ti", 0.1042, 0.4982, 0.5767], ["O", 0.728, 0.5695, 0.3649], ["Ti", 0.2611, 0.8967, 0.708], ["O", 0.6976, 0.1967, 0.6007], ["O", 0.4733, 0.3811, 0.2895], ["O", 0.299, 0.6546, 0.5761], ["Ti", 0.4139, 0.7328, 0.6461], ["O", 0.848, 0.3437, 0.7192], ["O", 0.7704, 0.113, 0.5112], ["O", 0.8768, 0.6341, 0.8354], ["O", 0.4243, 0.3574, 0.5773], ["Hf", 0.8872, 0.5605, 0.5209], ["Ti", 0.2518, 0.4268, 0.4234], ["O", 0.1656, 0.7698, 0.8865], ["O", 0.5947, 0.4474, 0.8805], ["O", 0.2588, 0.0652, 0.7076], ["O", 0.3576, 0.8862, 0.2991], ["O", 0.2015, 0.1887, 0.2385], ["O", 0.788, 0.3976, 0.4613], ["O", 0.9735, 0.7349, 0.4729], ["Ti", 0.7092, 0.2568, 0.5324], ["Hf", 0.9174, 0.7538, 0.3905], ["Ti", 0.2689, 0.9741, 0.5683], ["O", 0.7388, 0.081, 0.6887], ["O", 0.4082, 0.55, 0.7652], ["O", 0.5483, 0.3232, 0.4035], ["O", 0.7652, 0.9028, 0.6265], ["O", 0.0326, 0.982, 0.4287], ["O", 0.2949, 0.1063, 0.3251], ["O", 0.3236, 0.8832, 0.5204], ["O", 0.2048, 0.8549, 0.6321], ["O", 0.8208, 0.6635, 0.577], ["O", 0.5971, 0.9159, 0.8023], ["O", 0.8059, 0.0558, 0.3893], ["Ti", 0.4605, 0.9724, 0.4556], ["O", 0.2888, 0.8374, 0.7784], ["Ti", 0.5486, 0.5244, 0.3364], ["O", 0.8425, 0.9274, 0.5384], ["O", 0.6534, 0.9609, 0.2986], ["Ti", 0.9259, 0.237, 0.6754], ["O", 0.1098, 0.2072, 0.3457], ["Ti", 0.5332, 0.5661, 0.7037], ["O", 0.9264, 0.3793, 0.5359], ["O", 0.6406, 0.462, 0.7607], ["O", 0.2056, 0.1562, 0.6118], ["Hf", 0.4022, 0.2407, 0.6509], ["O", 0.3606, 0.4258, 0.3689], ["O", 0.0872, 0.3731, 0.7277], ["O", 0.8628, 0.9551, 0.7632], ["O", 0.0577, 0.553, 0.7866], ["Ti", 0.7461, 0.9061, 0.8244], ["Ti", 0.7462, 0.41, 0.3916], ["O", 0.3736, 0.5856, 0.4647], ["O", 0.1629, 0.3761, 0.5447], ["O", 0.0367, 0.6271, 0.5774], ["O", 0.4344, 0.913, 0.6902], ["O", 0.1335, 0.597, 0.4825], ["Ti", 0.5878, 0.0752, 0.6548], ["Ti", 0.0307, 0.5233, 0.7167], ["O", 0.0493, 0.2707, 0.4446], ["Ti", 0.0781, 0.0344, 0.7437], ["O", 0.7253, 0.6905, 0.7039], ["Ti", 0.6945, 0.097, 0.3495], ["O", 0.2371, 0.434, 0.2742], ["Ti", 0.9958, 0.1165, 0.3981], ["O", 0.333, 0.0443, 0.4257], ["O", 0.0811, 0.7292, 0.7135], ["O", 0.1717, 0.2027, 0.7809], ["O", 0.124, 0.8138, 0.3677], ["O", 0.1768, 0.5216, 0.3802], ["O", 0.5287, 0.0254, 0.3849], ["O", 0.5942, 0.5277, 0.489], ["O", 0.5415, 0.9073, 0.6028], ["O", 0.2762, 0.6476, 0.6947], ["O", 0.4857, 0.6023, 0.6339], ["Hf", 0.0828, 0.7376, 0.815], ["O", 0.944, 0.5725, 0.3883], ["Ti", 0.3205, 0.7075, 0.5013], ["O", 0.6721, 0.7183, 0.8291], ["Ti", 0.1328, 0.6452, 0.4064], ["Ti", 0.2527, 0.2598, 0.5418], ["Ti", 0.6854, 0.8215, 0.3286], ["O", 0.0386, 0.4311, 0.641], ["O", 0.8642, 0.8608, 0.338], ["O", 0.311, 0.3103, 0.4654], ["Ti", 0.9632, 0.8996, 0.4971], ["O", 0.5541, 0.7687, 0.7078], ["Ti", 0.282, 0.2593, 0.3032], ["O", 0.0595, 0.1178, 0.524], ["Ti", 0.5964, 0.6787, 0.4642], ["Hf", 0.988, 0.0299, 0.6089], ["O", 0.0779, 0.9115, 0.7888], ["Ti", 0.7111, 0.4024, 0.7054], ["Ti", 0.3032, 0.961, 0.3531], ["O", 0.9749, 0.8973, 0.6735], ["O", 0.3524, 0.678, 0.8488], ["O", 0.0579, 0.8996, 0.5655], ["O", 0.3505, 0.3645, 0.6965], ["Ti", 0.9635, 0.2244, 0.5211], ["O", 0.5436, 0.154, 0.4898], ["Ti", 0.6688, 0.9139, 0.552], ["O", 0.7891, 0.7868, 0.4515], ["O", 0.6045, 0.6664, 0.2863], ["O", 0.9351, 0.1833, 0.5991], ["O", 0.7589, 0.2857, 0.3457], ["Hf", 0.9866, 0.7357, 0.6366], ["O", 0.5783, 0.7025, 0.3852], ["O", 0.8335, 0.0106, 0.8837], ["O", 0.5963, 0.7199, 0.5413], ["Ti", 0.4197, 0.218, 0.4547], ["O", 0.8739, 0.5466, 0.6744], ["O", 0.6948, 0.4097, 0.5537], ["O", 0.5949, 0.4467, 0.6553], ["Ti", 0.2423, 0.3737, 0.7502], ["Ti", 0.6972, 0.5652, 0.8268], ["H", 0.3121, 0.5114, 0.2548], ["H", 0.4486, 0.8978, 0.2901], ["H", 0.2126, 0.4749, 0.3046], ["H", 0.1468, 0.2239, 0.2208], ["H", 0.2454, 0.7556, 0.8907], ["H", 0.625, 0.4396, 0.9165], ["H", 0.9074, 0.0187, 0.907], ["H", 0.3839, 0.6238, 0.8687]]}, "definitions": "The barrier for holes is the channel's valence edge less the insulator's, and that for electrons is the insulator's conduction edge less the channel's. By our own rule, the glass's valence edge passes over one filled level for every 20 anions, which in oxides usually puts it 0.2 to 0.7 eV under the highest, and with nitrogen can put it further. Its conduction edge passes over up to as many empty levels that are spread over fewer than ten atoms.", "run_times": ["r²SCAN and HSE06 on the channel in our DFT code, 2 runs (3 to 12 atoms): 8 to 30 s each on 16 vCPUs (AMD EPYC, Intel Xeon).", "melt, quench and vibrations of the glass with PET-MAD, 6 runs (105 atoms): 1,801 to 2,863 s each on 4 vCPUs (AMD EPYC).", "r²SCAN relaxation of the glass in our DFT code, 6 runs (105 atoms): 238 to 705 s each on 16 vCPUs (AMD EPYC, Intel Xeon).", "levels of the glass in our DFT code, once with HSE06 and twice with dielectric-dependent PBE0, 6 runs (105 atoms): 349 to 1,155 s each on 16 vCPUs (AMD EPYC, Intel Xeon).", "melt and quench of the film with PET-MAD, 16 runs (132 atoms): 1,575 to 3,360 s each on 4 vCPUs (AMD EPYC).", "relaxation of the sheet on the film with PET-MAD and D3, 16 runs (168 atoms): 433 to 799 s each on 4 vCPUs (AMD EPYC).", "r²SCAN+rVV10 relaxation of the stack in our DFT code, 16 runs (168 atoms): 80 to 182 s each on 16 vCPUs (AMD EPYC, Intel Xeon)."]}